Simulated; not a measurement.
{"formula": "SrTiO3", "space_group": "P4mm", "property": "lattice thermal conductivity", "of": {"temperature_K": 300}, "method": {"name": "harmonic phonons by finite displacements in r²SCAN", "program": "Our DFT code for the forces and phonopy 4.13 for the interpolation, with our own scripts for the force constants and sums", "known_error": "In our tests of r²SCAN, 11 of 136 crystals with a measured structure had an imaginary mode, and in 7 crystals whose lowest mode was at 20i to 73i cm⁻¹, VASP's lay within 9 cm⁻¹ of it."}, "notes": ["The remaining notes are on the crystal's structure and ground state.", "The gap in r²SCAN is typically 20 to 30% too narrow, by our tests."], "caution": "Some of these results are doubtful; see the notes after them.", "values": {"conductivity_W_per_m_K": null}, "structure": {"cell": {"a": 3.904, "c": 3.922}, "sites": [["Sr", "1a", 0, 0, 0], ["Ti", "1b", 0.5, 0.5, 0.4965], ["O", "1b", 0.5, 0.5, 0.0161], ["O", "2c", 0.5, 0, 0.516]], "relaxed_in": "r²SCAN", "starting_structure": "a calculated one from the Open Quantum Materials Database"}, "measured": ["The measured thermal conductivity of the lattice is 11 W/(m K), at 300 K, by a one-heater, two-thermometer technique, on a single crystal, for the crystal whose published structure has space group Pm-3m (Martelli et al., arXiv:1802.05868, 2018).", "Defects scatter too, so a real sample's value tends to lie below a perfect crystal's."], "ground_state": {"method": "r²SCAN", "program": "our DFT code", "energy_above_hull_meV_per_atom": 0, "magnetic_order": "none"}, "notes_on_the_results": {"notes": ["No conductivity was calculated, since the Boltzmann equation needs every phonon to be real.", "There are imaginary modes at 2 of the 10 wavevectors that were calculated. The lowest calculated mode is 56i cm⁻¹ at A. It has 100% of its kinetic energy on O. O moves furthest. So the crystal would distort at 0 K, unless zero-point motion prevents it. Heat can make such a structure stable, which harmonic phonons can't show."]}, "run_times": {"this_property": ["Our DFT code, r²SCAN single point, 29 runs: from 10 s (5 atoms, 8×8×8 k-mesh) to 61 s (10 atoms, 256 k-points) on 4 vCPUs, summing to 13 min.", "Our DFT code, r²SCAN single point, 28 runs (20 atoms, 128 k-points): 14 to 20 s each on 16 vCPUs (AMD EPYC), summing to 7.9 min.", "Our DFT code, r²SCAN DFPT permittivity and Born charges with their ground state (5 atoms, 250 k-points, 250-point k-mesh for the density and further k-points of its own for the field's response): 12 s on 4 vCPUs (AMD EPYC).", "phonopy, phonon spectrum and thermal properties from given force constants (5 atoms): 2 s on 4 vCPUs (AMD EPYC).", "phonopy, phonon density of states from given force constants (5 atoms): 2 s on 4 vCPUs (AMD EPYC).", "Together these used 3.0 vCPU-hours."]}}